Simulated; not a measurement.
{"formula": "Co2AlO4", "space_group": "Imma", "property": "magnetic ground state among collinear orders", "method": {"name": "r²SCAN+U (U = 2.3 eV on Co)", "program": "dft", "known_error": "On oxides and halides with a U in our tests, it told rightly whether a magnet has a net moment or is an antiferromagnet in 158 of 184, missed measured ordered moments by 0.3 μB on average, and gave an order to 10 of 11 that really have none. Its competing phases and elements may have used one too. Put on one zero, their energies agreed within 0.13 meV per atom in nine of ten, but about one magnetic run in fifty ended in another state."}, "notes": ["The moments are spins alone, and a site's is that within a sphere whose radius is about 0.4 of its atom's shortest bond.", "A label such as Co2 counts that element's sites, in the structure's order.", "In our tests on oxides, the gap in r²SCAN with a U missed measured ones by 0.5 eV on average, and was about as often too wide as too narrow."], "caution": "Some of these results are doubtful; see the notes after them.", "values": {"magnetic_order": "antiferromagnetic", "kind_of_order_is_decided_in_this_method": true, "net_moment_μB_per_formula_unit": 0.0, "site_moments_μB": {"Co2": [2.47, -2.47], "O1": [0.04, -0.04], "O2": [0.04, -0.04]}, "list_of_orders": [{"order": "the ground state's order (spins opposed in half of the Co2–Co2 pairs at 3.47 Å and all at 3.54 Å)", "energy_meV_per_magnetic_atom": -14.6}, {"order": "spins opposed in all of the Co2–Co2 pairs at 3.47 Å and none at 3.54 Å", "energy_meV_per_magnetic_atom": -13.8}, {"order": "spins opposed in all of the Co2–Co2 pairs at 3.47 Å and half at 3.54 Å", "energy_meV_per_magnetic_atom": -12.5}, {"order": "spins opposed in half of the Co2–Co2 pairs at 3.47 Å and half at 3.54 Å", "energy_meV_per_magnetic_atom": -9.9}, {"order": "parallel spins", "energy_meV_per_magnetic_atom": 0}]}, "structure": {"cell": {"a": 5.706, "b": 5.75, "c": 8.087}, "sites": [["Co", "4a", 0, 0, 0], ["Co", "4e", 0, 0.25, 0.6271], ["Al", "4c", 0.25, 0.25, 0.25], ["O", "8h", 0, 0.0308, 0.2379], ["O", "8i", 0.2238, 0.25, 0.0157]], "relaxed_in": "r²SCAN+U (U = 2.3 eV on Co)", "starting_structure": "a calculated one from the Materials Project"}, "ground_state": {"method": "r²SCAN+U", "program": "dft", "energy_above_hull_meV_per_atom": 0}, "notes_on_the_results": {"notes": ["By their coarse meshes of k-points, the list's energies can be several meV off.", "Spins are opposed in half of the Co2–Co2 pairs at 3.48 Å and in all at 3.53 Å. The spins form (101) layers 1.2 to 3.5 Å apart, two up and two down.", "This is the lowest state found from 15 collinear starts. The list's distances and energies, per magnetic atom, are from rougher runs with fewer k-points, on the structure relaxed from parallel spins. With the two compared states relaxed and with the full k-points, this state lies 14.9 meV per magnetic atom below parallel spins. The list leaves out further states, from −8.7 up. The atoms that count as magnetic here are half of the Co.", "The electrons with a U may settle in several states, and this is the lowest that a search found in this cell. A run that starts from free atoms' orbitals, with high parallel spins, ends instead in another insulating state with moments of 3.0 μB. That lies 163 meV per atom above the lowest state that a search of the orbitals finds, with both on a starting guess that a learned potential had relaxed and DFT hadn't."]}}